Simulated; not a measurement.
{"formula": "Fe2TiSn", "space_group": "Fm-3m", "property": "magnetic moments under pressure", "method": {"name": "r²SCAN, from cells of slightly less and more volume with the shape and atoms relaxed, at 0 K", "program": "dft", "known_error": "In our tests of r²SCAN on three strongly magnetic metals, the net moment's fall with pressure was within 12% of the measured one in two of them, but three times too small in YFe₂, and in 29 crystals whose d ln m/d ln V was 1 or more, another meta-GGA found no magnetic order in half, and typically differed by a factor of two in the rest."}, "notes": ["The values leave out spin–orbit coupling.", "The remaining notes are on the crystal's structure and ground state.", "r²SCAN puts the magnetic metals Cr, Fe and Co too low in energy beside many of their compounds, so one that has been made can seem unstable, most of all where that element is among its competing phases.", "r²SCAN can give a metal moments that are too large, or that the real one lacks, and can choose the wrong order."], "caution": "The crystal's structure or ground state is in some doubt; see the notes after the results.", "values": {"log_moment_slope_with_log_volume": 1.69, "hydrostatic_bulk_modulus_GPa": 131}, "structure": {"cell": {"a": 6.133}, "sites": [["Fe", "8c", 0.25, 0.25, 0.25], ["Ti", "4a", 0, 0, 0], ["Sn", "4b", 0.5, 0.5, 0.5]], "relaxed_in": "r²SCAN", "starting_structure": "a measured one from the Crystallography Open Database"}, "ground_state": {"method": "r²SCAN", "program": "dft", "energy_above_hull_meV_per_atom": 69, "magnetic_order": "antiferromagnetic"}, "notes_on_the_results": {"notes": ["With 2% less and more volume (steps of 0.02 in ln V), and the shape and atoms relaxed, in the same magnetic order, the pressure changes by +2.71 and −2.51 GPa, which is a bulk modulus of 131 GPa.", "The integral of the spin density's size, which is 1.27 μB per atom, changes by −3.52% when squeezed and by +3.24% when stretched, so d ln m/d ln V is 1.69.", "The remaining notes are on the crystal's structure and ground state.", "In its magnetic order, a distortion strains the crystal by up to 1.1%, which is averaged out in the structure that is given."]}, "run_times": {"this_property": ["r²SCAN relaxation in a fixed cell, 7 runs (8 atoms, 768 k-points, spin-polarised, 1 step): 11 to 17 s each on 16 vCPUs, summing to 86 s."]}}